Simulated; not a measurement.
{"property": "formation energy and charge levels of a defect in a 2D semiconductor or insulator", "host": "monolayer MoTe₂ (2H)", "formula": "MoTe2", "defect": "an adatom of As", "symbol": "As_ad", "series": ["Adatoms on monolayer MoTe₂, with what is put in changing", "Monolayers with As as an adatom, with the host changing"], "method": "Plane-wave PAW DFT in our DFT code, on a free-standing monolayer that repeats only in its plane, with no symmetry and no vibrations. r²SCAN+rVV10 made 91 rough relaxations in a cell of 36 sites at one k-point, from different sites, remade bonds, random moves and net spins, and from the lowest neutral shapes among 120 relaxations in a learned potential. The search had no starts from the learned potential PET-MAD. In 3,051 other cases its starts gave a neutral form over 0.1 eV (4% of a typical gap) below the other first starts' in 1.0%, and such a form of another defect in 2.4%. That test covered only neutral states. r²SCAN+rVV10 relaxed the lowest few at each charge in the main cell of 108 sites at Γ, and HSE06, which has no dispersion here, relaxed the lowest few of those, and each charge's shape at the next. r²SCAN+rVV10 also tried HSE06's lowest. rev-vdW-DF2 relaxed only r²SCAN+rVV10's lowest, or failing that HSE06's. Each of these three functionals has its own lattice, which is held. Forces were brought under 0.025 eV/Å. The charges from −2 to +2 were tried. The screened hybrid is a single point on HSE06's structure. It is r²SCAN with a share of exact exchange that follows the sheet's calculated screening, from 5% at short range to 100% at long range. Spin–orbit coupling is only in the values that name it, which are single points with any moment along the normal. Each listed charge's lowest state in the main cell was tested by our DFT code's search for lower electronic states. A charged cell is corrected to a lone defect by our own form of the dielectric-slab correction (after Komsa and others, Phys. Rev. X 4, 031044), with r²SCAN+rVV10's static polarisabilities and the far atoms' potentials.", "lab_check_and_known_error": "This kind missed its lab check for levels, sites and ionisation energies, and passed it for the type of doping. The levels were measured by tunnelling in Mo and W dichalcogenides on substrates, while these sheets are free, and are themselves uncertain by 0.1 to 0.35 eV. With spin–orbit shifts added, HSE06's one-electron levels missed 21 measured depths by 0.30 eV on average (14% of the gap, against a mark of 10%), mostly by being shallower, and ordered 87% of clearly different pairs rightly. Its charge transition levels missed 12 by 0.29 eV (15%), the screened hybrid's by 0.27 (14%), and both ordered only 55% rightly. HSE06 had the measured type of doping in 24 of 26 cases, and the site, shape or spin in 10 of 14, some of them measured on thicker crystals, and two hosts' ionisation energies missed by 3% on average. Before doubtful measurements were set aside those were 25 of 29, 10 of 15 and, for three hosts, 6%. No formation energy was checked against a measurement. In r²SCAN+rVV10, and mostly in Mo and W dichalcogenides, a cell about twice as large moved formation energies and levels by 0.02 eV on average (under 1% of the mean energy or gap), though a shallow carrier's can move by 0.2. In that functional VASP repeated 49 formation energies to 0.02 eV on average (0.7% of their mean size), and 99 levels to under 0.01 eV (0.3% of the gap). In 59 cases from across this kind, a search with three times the starts found an HSE06 state that was over 0.1 eV lower (4% of a typical gap) at 10 of 195 charges, by up to 0.85 eV, though at none in a Mo or W dichalcogenide.", "definitions": "A defect counts as named while its guests stay near their sites and no other atom leaves its own by most of a bond. Other defects of the same atoms, such as swaps, weren't searched in full. Charge transition levels are thermodynamic, between the lowest shapes and spins found at each charge, and include the weakly screened energy of charging a sheet in vacuum. Of the band gaps, only the screened hybrid's and G₀W₀'s have that energy too, so a level just beyond another method's edge (a negative depth) can be inside a free sheet's gap. The screened hybrid's depths can be a few tenths of an eV too large, as its gap is mostly wider than G₀W₀'s and lacks spin–orbit coupling. A substrate or a dielectric would narrow the gap, and make donors and acceptors shallower. A carrier spreads over the cell if its mean weight on the outer half of the atoms is over 60% of that on all. A charge that is only such a carrier isn't counted, and a method that doesn't hold a charge has no value for its levels. A defect that is positive at mid-gap acts as a donor, and one that is negative as an acceptor, while a neutral one may still be a deep trap. There two charges are given where a level lies within 0.1 eV, and a neutral defect's spread carrier counts as given up. The screening length is 2π times the in-plane polarisability. One-electron levels are Kohn–Sham eigenvalues above that method's valence band, aligned by the far atoms with no charge correction. They're among the ten bands on either side of the last filled one, less those that spread over the cell. Without spin or spin–orbit coupling each holds two electrons. HSE06's solid reservoirs have r²SCAN+rVV10's cells, which are scaled to its own minimum unless they hold layers, chains or molecules. In a limit that is rich in one of the host's elements, the monolayer sets the other's, and no further compound is considered. A method in which the monolayer is unstable against its elements has no such limits. Heights count from the bent sheet, and nearest atoms are in Å from the defect's middle, with z along the normal. Moments are Hirshfeld's. A small v is a vacancy.", "notes": ["At the charge +2, HSE06 didn't hold a further hole at the defect.", "At the charge -2, r²SCAN+rVV10 didn't hold a further electron at the defect."], "host_values": {"lattice_constants_Å": {"HSE06": [3.512], "r²SCAN+rVV10": [3.54], "rev-vdW-DF2": [3.538]}, "bonds_in_HSE06_Å": {"Mo–Te": [2.7]}, "band_gap_eV": {"HSE06": 1.57, "screened hybrid": 1.9, "r²SCAN+rVV10": 1.17, "rev-vdW-DF2": 1.11, "r²SCAN+rVV10 with spin–orbit coupling": 1.04, "G₀W₀ from r²SCAN, on HSE06's structure": 1.67}, "valence_band_from_the_vacuum_eV": {"HSE06": -5.22, "screened hybrid": -5.4, "r²SCAN+rVV10": -5.08, "rev-vdW-DF2": -5.08, "r²SCAN+rVV10 with spin–orbit coupling": -4.95}, "static_screening_length_in_r²SCAN+rVV10_Å": 67.6, "carriers_trapped_by_the_perfect_sheet": {"about": "In the same cells and methods, the sheet with no defect was searched for a pair of holes or of electrons that traps itself, from joined atoms and broken bonds, and in HSE06 for a single carrier, from a few distortions. A positive depth means that they are lower trapped than in the band, and a negative one that the state is metastable. No barrier to trapping was calculated, and none of this was checked against a measurement.", "states": [{"carriers": "an electron", "structure_in_HSE06": "No bond is made or broken. The largest moment is 0.78 μB, on Mo.", "transition": "(0/-1)", "below_the_conduction_band_eV": {"HSE06": -0.06, "screened hybrid": 0.02}}, {"carriers": "two electrons", "structure_in_HSE06": "No bond is made or broken. The largest moment is 0.80 μB, on Mo.", "transition": "(0/-2)", "below_the_conduction_band_eV": {"HSE06": -0.33, "screened hybrid": -0.24}}]}, "formation_energy_eV_per_formula_unit": {"HSE06": -1.0, "r²SCAN+rVV10": -0.66, "rev-vdW-DF2": -0.53}}, "formation_energy_when_neutral_eV": {"from solid As (R-3m)": {"HSE06": 2.53, "r²SCAN+rVV10": 2.51, "rev-vdW-DF2": 2.5}}, "energy_released_as_the_free_neutral_atom_joins_the_sheet_eV": {"HSE06": 0.21, "r²SCAN+rVV10": 0.55, "rev-vdW-DF2": 0.69}, "charge_with_the_Fermi_level_at_mid_gap": {"HSE06": "0", "screened hybrid": "0", "r²SCAN+rVV10": "0", "rev-vdW-DF2": "0"}, "charges_stable_within_the_gap": {"HSE06": [1, 0, -1], "screened hybrid": [1, 0, -1]}, "charge_transition_levels": [{"transition": "(+1/0)", "from_the_vacuum_eV": {"HSE06": -4.94, "screened hybrid": -4.98, "r²SCAN+rVV10": -5.01, "rev-vdW-DF2": -5.06, "r²SCAN+rVV10 with spin–orbit coupling": -5.0}, "above_the_valence_band_eV": {"HSE06": 0.28, "screened hybrid": 0.42, "r²SCAN+rVV10": 0.07, "rev-vdW-DF2": 0.02, "r²SCAN+rVV10 with spin–orbit coupling": -0.05}, "below_the_conduction_band_eV": {"HSE06": 1.29, "screened hybrid": 1.48, "r²SCAN+rVV10": 1.1, "rev-vdW-DF2": 1.09, "r²SCAN+rVV10 with spin–orbit coupling": 1.09}}, {"transition": "(0/-1)", "from_the_vacuum_eV": {"HSE06": -3.81, "screened hybrid": -3.88, "r²SCAN+rVV10": -3.95, "rev-vdW-DF2": -4.14, "r²SCAN+rVV10 with spin–orbit coupling": -3.94}, "above_the_valence_band_eV": {"HSE06": 1.4, "screened hybrid": 1.52, "r²SCAN+rVV10": 1.13, "rev-vdW-DF2": 0.94, "r²SCAN+rVV10 with spin–orbit coupling": 1.01}, "below_the_conduction_band_eV": {"HSE06": 0.17, "screened hybrid": 0.38, "r²SCAN+rVV10": 0.05, "rev-vdW-DF2": 0.16, "r²SCAN+rVV10 with spin–orbit coupling": 0.03}}], "agreement_of_the_methods": "HSE06, r²SCAN+rVV10 and rev-vdW-DF2 agree on the sign of the formation energy from the elements, and span 0.03 eV, or 1% of the largest. HSE06, screened hybrid, r²SCAN+rVV10 and rev-vdW-DF2 agree on its charge at mid-gap. From the vacuum, the 4 functionals' (+1/0) levels span 0.12 eV, or 8% of HSE06's gap. From the vacuum, the 4 functionals' (0/-1) levels span 0.33 eV, or 21% of HSE06's gap.", "states": [{"charge": 1, "method": "HSE06", "net_spin_μB": 2, "structure": "One As lies 2.37 Å beyond the sheet's outer plane of atoms, in line with a site of Te along the normal, with 1 Te at 2.56 Å.", "largest_moments_μB": ["As 1.66", "Mo 0.08", "Mo 0.08", "Mo 0.08", "Te 0.05"], "Bader_charges_e": ["As +0.18"], "one_electron_levels_in_the_gap_eV": {"HSE06": ["1.56: up, empty, 44% on Mo, 35% on Te, 21% on As", "0.74 (×2): down, empty, 66% on As, 18% on Mo, 16% on Te"], "r²SCAN+rVV10 with spin–orbit coupling": ["0.20: empty", "0.34: empty"]}, "charge_correction_eV": 0.71, "nearest_atoms": ["As 0.00 0.00 4.17", "Te 0.00 0.02 1.61", "Te -1.77 -3.05 1.83", "Te 1.77 -3.05 1.82", "Te -3.55 0.02 1.82", "Te 3.55 0.02 1.82", "Te -1.77 3.09 1.82", "Te 1.78 3.09 1.82"], "next_states_found": [{"higher_by_eV": {"HSE06": 0.11}, "net_spin_μB": 0, "structure": "One As lies 1.97 Å beyond the sheet's outer plane of atoms, bridging two atoms, with 2 Te at 2.62 Å."}]}, {"charge": 0, "method": "HSE06", "net_spin_μB": 1, "structure": "One As lies 2.37 Å beyond the sheet's outer plane of atoms, in line with a site of Te along the normal, with 1 Te at 2.49 Å.", "largest_moments_μB": ["As 0.85", "Mo 0.15"], "Bader_charges_e": ["As -0.16"], "one_electron_levels_in_the_gap_eV": {"HSE06": ["0.16: up, filled, 54% on As, 29% on Mo, 17% on Te", "0.44: down, filled, 63% on As, 20% on Mo, 16% on Te", "1.40: down, empty, 44% on As, 33% on Mo, 23% on Te"], "r²SCAN+rVV10 with spin–orbit coupling": ["0.11: filled", "0.31: filled", "0.85: empty"]}, "nearest_atoms": ["As 0.00 0.00 4.15", "Te 0.07 -0.04 1.66", "Te -3.46 -0.03 1.81", "Te -1.70 3.02 1.81", "Te -1.69 -3.08 1.80", "Te 1.83 3.01 1.80", "Te 1.82 -3.09 1.80", "Te 3.59 -0.03 1.80"]}, {"charge": -1, "method": "HSE06", "net_spin_μB": 0, "structure": "One As lies 2.33 Å beyond the sheet's outer plane of atoms, in line with a site of Te along the normal, with 1 Te at 2.40 Å.", "Bader_charges_e": ["As -0.37"], "one_electron_levels_in_the_gap_eV": {"HSE06": ["0.76 (×2): filled, 58% on As, 24% on Mo, 18% on Te"], "r²SCAN+rVV10 with spin–orbit coupling": ["0.54 (×2): filled", "0.64 (×2): filled"]}, "charge_correction_eV": 0.75, "nearest_atoms": ["As 0.00 0.00 4.10", "Te 0.00 0.00 1.70", "Te 3.49 0.01 1.79", "Te 1.73 -3.03 1.79", "Te 1.75 3.02 1.79", "Te -1.76 3.02 1.79", "Te -1.74 -3.03 1.79", "Te -3.50 0.01 1.79"], "next_states_found": [{"higher_by_eV": {"HSE06": 0.12}, "net_spin_μB": 2, "structure": "One As lies 2.31 Å beyond the sheet's outer plane of atoms, in line with a site of Te along the normal, with 1 Te at 2.50 Å. Its moments are opposed (a broken-symmetry state), so this isn't a true gap between multiplets."}]}], "lowest_neutral_shapes_of_the_search": [{"method": "r²SCAN+rVV10, roughly, in the small cell", "above_the_lowest_eV": 0.0, "net_spin_μB": 1, "structure": "One As lies 2.36 Å beyond the sheet's outer plane of atoms, in line with a site of Te along the normal, with 1 Te at 2.48 Å."}, {"method": "r²SCAN+rVV10, roughly, in the small cell", "above_the_lowest_eV": 0.64, "net_spin_μB": 3, "structure": "One As lies 2.28 Å beyond the sheet's outer plane of atoms, in line with a site of Te along the normal, with 1 Te at 2.55 Å."}], "run_times": ["r²SCAN+rVV10 single point in our DFT code (36 atoms): 14 s on 4 vCPUs (AMD EPYC).", "r²SCAN+rVV10 rough relaxations of the search, up to eight in turn, in our DFT code, 18 runs (37 atoms): 123 to 9,074 s each on 4 vCPUs (AMD EPYC 9755).", "relaxations with a learned potential, and not DFT (37 atoms): 2 s on one shared H100.", "r²SCAN+rVV10 single point in our DFT code, 5 runs (108 to 109 atoms): 43 to 435 s each on 16 vCPUs (AMD EPYC, AMD EPYC 9755).", "r²SCAN+rVV10 relaxation in our DFT code, 11 runs (109 atoms): 163 to 756 s each on 16 vCPUs (AMD EPYC 9755, Intel Xeon 6975P-C).", "HSE06 single point in our DFT code (108 atoms): 14 s on one H100.", "HSE06 relaxation in our DFT code, 7 runs (109 atoms): 13 to 39 s each on one H100.", "HSE06 search for a lower electronic state in our DFT code, 4 runs (109 atoms): 56 to 110 s each on one H100.", "r²SCAN+rVV10 search for a lower electronic state in our DFT code, 4 runs (109 atoms): 572 to 1,571 s each on 16 vCPUs (AMD EPYC 9755, Intel Xeon 6975P-C).", "screened hybrid single point in our DFT code (108 atoms): 31 s on one H200.", "screened hybrid single point with a search for a lower electronic state in our DFT code, 3 runs (109 atoms): 65 to 284 s each on one H100.", "rev-vdW-DF2 single point in our DFT code (108 atoms): 26 s on 16 vCPUs (AMD EPYC).", "rev-vdW-DF2 relaxation with a search for a lower electronic state in our DFT code, 3 runs (109 atoms): 174 to 813 s each on 16 vCPUs (AMD EPYC 9755).", "r²SCAN+rVV10 spin–orbit single point in our DFT code (108 atoms): 15 s on one H200.", "r²SCAN+rVV10 spin–orbit single point with a search for a lower electronic state in our DFT code, 3 runs (109 atoms): 29 to 89 s each on one H100."]}